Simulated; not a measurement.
{"formula": "IrPt4Cu3", "space_group": "I4/mmm", "property": "plasma frequency and Fermi velocity", "method": {"name": "r²SCAN", "program": "The DFT code and BoltzTraP2 26.3.1", "known_error": "In our tests on 28 metals, its plasma frequencies missed the measured ones by 13% in the median and were mostly too high, most of all in the magnets Fe and FeSn, at 1.7 and 2.6 times the measured."}, "notes": ["BoltzTraP2 interpolated the bands from 1066 irreducible k-points. The sums over the Fermi surface are at 300 K, without spin–orbit coupling. The plasma frequency is Drude's, unscreened. All electrons are taken to have one mean free path λ, which isn't calculated. Correlations that make electrons heavier are left out."], "structure": {"cell": {"a": 3.843, "c": 14.961}, "sites": [["Ir", "2a", 0, 0, 0], ["Pt", "8g", 0, 0.5, 0.1264], ["Cu", "2b", 0, 0, 0.5], ["Cu", "4e", 0, 0, 0.2503]], "relaxed_in": "r²SCAN", "starting_structure": "a calculated one from the Alexandria database"}, "values": {"plasma_frequency_eV": 4.63, "rms_fermi_velocity_1e5_m_per_s": 4.78, "resistivity_times_mean_free_path_1e-16_ohm_m2": 12.3, "lowest_plasma_frequency_eV": 3.35, "highest_plasma_frequency_eV": 5.15, "resistivity_times_mean_free_path_along_best_axis_1e-16_ohm_m2": 10.2, "resistivity_times_mean_free_path_along_worst_axis_1e-16_ohm_m2": 20.6}, "ground_state": {"method": "r²SCAN", "program": "dft", "energy_above_hull_meV_per_atom": 50, "magnetic_order": "none"}, "notes_on_the_results": {"notes": ["The plasma frequency is 5.15 eV in the ab plane and 3.35 along c, with a root mean square of 4.63. On their own k-mesh, these sums have 0.49 states per eV and atom at the Fermi level.", "The resistivity times λ is 10.2 × 10⁻¹⁶ Ω m² in the ab plane and 20.6 along c, with a harmonic mean of 12.3."]}, "run_times": {"this_property": ["r²SCAN single point with band energies, 2 runs (8 atoms, 400 k-points): 13 s (bands at 87 k-points) and 18 s (bands at 161 k-points) on 4 vCPUs (AMD EPYC).", "r²SCAN single point with band energies, 5 runs (8 atoms, 400 k-points): from 10 s (bands at 320 k-points) to 20 s (bands at 1,066 k-points) on 16 vCPUs (AMD EPYC), summing to 75 s.", "BoltzTraP2, band interpolation and Boltzmann transport, 4 runs (8 atoms, 8 bands): from 4 s (87 irreducible k-points) to 18 s (1,066 irreducible k-points) on 4 vCPUs (AMD EPYC), summing to 37 s.", "Together these used 25 vCPU-minutes."]}}